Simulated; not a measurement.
{"formula": "Ce2Ni5Zn2", "space_group": "R-3m", "property": "a calculation that gave no result", "of": {"calculation": "magnetocrystalline anisotropy", "settings": {"functional": "r2SCAN", "self-consistent": false}}, "method": {"name": "magnetocrystalline anisotropy, for the crystal as relaxed in r²SCAN", "program": "dft"}, "notes": ["The remaining notes are on the crystal's structure and ground state.", "r²SCAN leaves the 4f electron of trivalent Ce at the Fermi level, which can make an insulator a metal. A partly filled 4f shell has several states in r²SCAN, and a calculation can end in one that is up to 0.1 eV per atom above the lowest.", "r²SCAN can give a metal moments that are too large, or that the real one lacks, and can choose the wrong order."], "caution": "The crystal's structure or ground state is in some doubt; see the notes after the results.", "structure": {"cell": {"a": 5.01, "c": 36.908}, "sites": [["Ce", "6c", 0, 0, 0.3548], ["Ce", "6c", 0, 0, 0.4432], ["Ni", "6c", 0, 0, 0.1106], ["Ni", "6c", 0, 0, 0.2231], ["Ni", "18h", 0.1658, 0.8342, 0.723], ["Zn", "3a", 0, 0, 0], ["Zn", "9d", 0.5, 0, 0.5]], "relaxed_in": "r²SCAN", "starting_structure": "a measured one from the Crystallography Open Database"}, "ground_state": {"method": "r²SCAN", "program": "dft", "energy_above_hull_meV_per_atom": 42, "magnetic_order": "ferromagnetic", "kind_of_order_is_decided_in_this_method": false}, "notes_on_the_results": {"notes": ["The anisotropy is not settled, since the spins' response to spin–orbit coupling could not be solved.", "The remaining notes are on the crystal's structure and ground state.", "The magnetic order is undecided, since the lowest states are too close to rank with confidence."]}, "run_times": {"this_calculation": ["r²SCAN single point with force-theorem magnetic anisotropy, stopped by an error (36 atoms, 100 k-points, spin-polarised): 17 min on 16 vCPUs (AMD EPYC)."]}}